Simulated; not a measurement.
{"step": "MoOI4* → MoOI3* + I*", "face": "Mo(321)", "about": "Part of a network of reactions for the thermal atomic layer deposition of Mo on itself. The slab was cut from the crystal at rev-vdW-DF2's lattice (a = 3.149 Å), and is 8.2 Å thick, with its lowest 45% of atoms held. It has narrow (110) terraces, between close-packed steps. In rev-vdW-DF2's tests of this slab with Cl, CO and an adatom, a finer k-mesh than the energies' moved an energy of adsorption by up to 0.02 eV (0.9%), a wider cell (where the site was the same) by 0.010 eV (0.5%), and more held layers by 0.007 eV (0.4%), where the percentages are of those energies' mean size.", "method": "Plane-wave PAW DFT in our DFT code. rev-vdW-DF2 made the structures and vibrations, from starts that learned potentials proposed, and r²SCAN+rVV10, optB88-vdW and RPBE are single points on those structures. optB88-vdW is close kin to rev-vdW-DF2, so their agreement shows little, and RPBE has no dispersion, so it binds large fragments too weakly. A star marks what is adsorbed. Each fragment is alone in its cell on a clean face, where a film that grows is crowded and rough. Energies are electronic, with no zero-point energy unless they say so. The slab is Mo66, with its lowest 30 atoms held, in a cell of 1.11 nm² by 25 Å, with a dipole correction. Its k-mesh is 2×2 shifted for structures and 3×3 for energies, which are extrapolated from a Gaussian smearing of 0.2 eV. Each energy had a search for lower electronic states. rev-vdW-DF2's also tested for a magnet, and the other methods have spin only where it found one. Wavenumbers are with the slab held still, so by the reduced mass the stretch of a bond to one of its atoms is too low, by up to about half where that atom is much the lighter. Reactants and products are each at their lowest found, and apart, from runs that aren't among those timed here. Free molecules and solids were relaxed in rev-vdW-DF2 too, in cells and meshes of their own, and each method has one cutoff for them and the slab. Atoms count as bonded within 1.22 times the sum of their covalent radii plus 0.1 Å, and hollows of different stacking aren't told apart.", "search": "The learned potential PET-MAD began 18 scans and 40 guesses with the bonds half made, and refined the lowest, which it also tried at 24 other places. Another learned potential climbed from 32 copies of the lowest tops. DFT tried 1 of the lowest paths, and a lower one may exist. Moves between sites and conformers are taken to be faster than the step. One calculator jumped between all these structures, which is the likely cause of any warning on its trajectory's energy.", "known_errors": ["Against 15 barriers of small molecules on Ru, Rh, Ir and NiAl, derived from measurements (three are those of functionals that match molecular beams, one of them RPBE), the mean absolute error was 0.41 eV (46% of the mean size) in rev-vdW-DF2, 0.50 (55%) in r²SCAN+rVV10, 0.35 (39%) in optB88-vdW and 0.16 (18%) in RPBE. On average rev-vdW-DF2 put the 7 from the gas 0.56 eV (77%) too low, the 5 splittings on the surface 0.29 eV (31%) too low and the 3 recombinations 0.28 eV (22%) too high. In rev-vdW-DF2, 29 differences between them of over 0.2 eV (0.87 on average) were 58% off, and 86% had the right sign. So rev-vdW-DF2 missed our pass mark (0.2 eV and 25%, with differences under 50% off and 85% right in sign). RPBE met it. Trends between faces are barely tested. No measured case had a halogen, a precursor or a large ligand, or was on Mo or a silicide.", "In all 26 whole reactions that were checked against tabulated enthalpies (of metal halides, carbonyls and RuO₄), all four methods put the way from the gaseous precursor to the film too far uphill, by a mean 1.6 to 1.9 eV a molecule (47% to 57% of the mean size). Their spread doesn't show this error, and how it's shared among the steps is unknown.", "A random 162 steps were searched again on PET-MAD alone, about three times as hard and from another seed. In rev-vdW-DF2 its top was over 0.1 eV lower (about 14% of a typical barrier) in 24, and that much higher in 11. Only 10 of the lower ones were converged saddles that lead to the products, and those were at most 0.5 eV lower.", "As a test of the program alone, VASP made r²SCAN+rVV10 single points on the same structures for 1099 steps of smaller fragments without spin. Its barriers differed from our DFT code's by a mean 0.004 eV (0.6% of their mean size), and by at most 0.03."], "outcome": "The top is a saddle that was converged on DFT's forces, with a negative curvature along its mode. DFT relaxations from its two sides gave the structures before and after it. Those could stop at 0.05 eV/Å, so either may be a shelf and no true minimum.", "top_above_the_reactants_eV": {"rev-vdW-DF2": 0.46, "r²SCAN+rVV10": 0.47, "optB88-vdW": 0.38, "RPBE": 0.21, "range": "0.26 eV, 68% of their mean size (0.09 eV without RPBE)"}, "top_above_the_free_molecule_eV": {"rev-vdW-DF2": -8.02, "r²SCAN+rVV10": -8.84, "optB88-vdW": -7.84, "RPBE": -5.64, "range": "3.20 eV, 42% of their mean size (1.00 eV without RPBE)", "signs": "agree"}, "reaction_energy_eV": {"rev-vdW-DF2": -1.46, "r²SCAN+rVV10": -1.66, "optB88-vdW": -1.53, "RPBE": -1.65, "range": "0.20 eV, 13% of their mean size (0.20 eV without RPBE)", "signs": "agree"}, "rates": {"about": "By transition-state theory, at kT/h over the highest in free energy of the top and the two sides, with no tunnelling, diffusion or count of equivalent paths. Where two fragments meet, a constant is per site, and is to be multiplied by both coverages. The adsorbate's atoms vibrate harmonically on a rigid slab, with imaginary modes and those under 50 cm⁻¹ raised to that, which understates the entropy of what is loosely bound.", "°C": [200, 300, 400], "forward": {"rev-vdW-DF2_zero_point_change_to_the_top_eV": 0.0, "rev-vdW-DF2_prefactor_over_the_top_at_300_°C_per_s": "1.7e+12", "log10_rate_constant_per_s": {"rev-vdW-DF2": [7.3, 8.2, 8.8], "r²SCAN+rVV10": [7.3, 8.2, 8.8], "optB88-vdW": [8.2, 8.9, 9.4], "RPBE": [10.0, 10.4, 10.7], "range": [2.7, 2.2, 1.9], "range_without_RPBE": [0.9, 0.7, 0.6]}}, "backward": {"rev-vdW-DF2_zero_point_change_to_the_top_eV": 0.0, "rev-vdW-DF2_prefactor_over_the_top_at_300_°C_per_s": "1.9e+12", "log10_rate_constant_per_s": {"rev-vdW-DF2": [-8.2, -4.6, -2.1], "r²SCAN+rVV10": [-10.3, -6.4, -3.6], "optB88-vdW": [-8.1, -4.5, -2.0], "RPBE": [-7.5, -4.0, -1.6], "range": [2.8, 2.4, 2.0], "range_without_RPBE": [2.2, 1.9, 1.6]}}, "from_the_gas": {"about": "Of an ideal gas that is trapped at every collision, and then either leaves or takes this step, on 15 sites a nm².", "collisions_per_site_and_s_at_10_Pa": [3200.0, 2900.0, 2700.0], "log10_chance_per_collision": {"rev-vdW-DF2": [0.0, 0.0, 0.0], "r²SCAN+rVV10": [0.0, 0.0, 0.0], "optB88-vdW": [0.0, 0.0, 0.0], "RPBE": [0.0, 0.0, 0.0], "range": [0.0, 0.0, 0.0], "range_without_RPBE": [0.0, 0.0, 0.0]}}}, "in_rev-vdW-DF2": {"apart": {"MoOI4*": "Mo to 6 Mo; I to 5 Mo (×2); I to 2 Mo; O to 3 Mo", "MoOI3*": "Mo to 5 Mo; I to 2 Mo; I to 1 Mo; I to 3 Mo; O to 2 Mo", "I*": "I to 3 Mo"}, "along_the_path": {"before": {"eV_against_the_top_on_the_structures_mesh": -0.02, "parting_Mo1–I2_Å": 2.98, "bonded": "Mo to 4 Mo; I to 3 Mo (×2); I to 2 Mo; O to 2 Mo"}, "top": {"eV_against_the_top_on_the_structures_mesh": 0.0, "parting_Mo1–I2_Å": 3.28, "bonded": "Mo to 4 Mo; I to 3 Mo (×2); I to 2 Mo; O to 2 Mo"}, "after": {"eV_against_the_top_on_the_structures_mesh": -1.02, "parting_Mo1–I2_Å": 5.63, "bonded": "Mo to 4 Mo; I to 3 Mo; I to 2 Mo (×3); O to 2 Mo"}}, "at_the_top": {"bonds_to_the_slab_Å": {"Mo1–Mo(s)": [2.58, 2.65, 2.85, 3.15], "I2–Mo(s)": [2.88, 2.9, 2.96], "I3–Mo(s)": [2.82, 2.87, 3.1], "I4–Mo(s)": [2.79, 2.89], "O6–Mo(s)": [1.97, 2.16]}, "own_bonds_Å": {"Mo1–I2": 3.28, "Mo1–I3": 2.99, "Mo1–I4": 2.98, "Mo1–I5": 2.76, "Mo1–O6": 2.0}, "bader_charge_e": -1.74, "bader_charges_e": {"Mo1": 0.81, "I2": -0.38, "I3": -0.33, "I4": -0.34, "I5": -0.46, "O6": -1.04}, "work_function_eV": {"clean": 4.45, "with_it": 5.01}, "d_band_centre_of_the_bonded_atoms_when_clean_eV": -0.19, "largest_move_of_a_slab_atom_Å": 0.17, "wavenumbers_cm-1": "20i 28 39 42 48 73 76 80 87 99 110 115 122 146 209 274 471 517", "structure_Å": "Mo1 0.00 0.00 1.60; I2 -0.03 -3.28 1.42; I3 -2.95 0.41 1.39; I4 2.79 -0.50 2.52; I5 -0.72 -0.59 4.20; O6 0.77 1.84 1.65; Mo(s) 0.95 -1.49 -0.64; Mo(s) -1.03 0.33 -0.74; Mo(s) -0.04 2.79 0.14; Mo(s) 2.01 0.93 0.14; Mo(s) 0.01 -3.92 -1.46; Mo(s) -2.09 -4.72 0.03; Mo(s) -3.99 -0.21 -1.46; Mo(s) -3.01 2.31 -0.70; Mo(s) 3.96 -1.06 0.05"}}, "notes": ["No barrier was sought between the gas and its adsorbed state."], "doubts": ["Some of these results are doubtful; see the notes after them."], "notes_on_the_results": {"doubts": ["MoOI3* has a pose 0.42 eV lower in rev-vdW-DF2 that counts as broken, though its Mo–I distance is only 3.63 Å, so its energy depends on where a bond is taken to end."]}, "run_times": ["a search for a fragment's poses with the learned potential PET-MAD (72 atoms): 253 s on 16 vCPUs (AMD EPYC).", "a search for a step's saddles with the learned potential PET-MAD (72 atoms): 1,120 s on 16 vCPUs (AMD EPYC).", "rev-vdW-DF2 search for a saddle and its ends in our DFT code, with the learned potential PET-MAD choosing the steps (72 atoms): 2,721 s on 16 vCPUs (Intel Xeon).", "rev-vdW-DF2 relaxation of a slab in our DFT code (66 atoms): 29 s on 16 vCPUs (AMD EPYC).", "rev-vdW-DF2 single point on a slab in our DFT code, with a search for lower electronic states, 3 runs (66 to 72 atoms): 16 to 610 s each on 16 vCPUs (AMD EPYC, Intel Xeon).", "r²SCAN+rVV10 single point on a slab in our DFT code, with a search for lower electronic states, 2 runs (66 to 72 atoms): 117 to 181 s each on 16 vCPUs (AMD EPYC).", "optB88-vdW single point on a slab in our DFT code, with a search for lower electronic states, 2 runs (66 to 72 atoms): 36 to 59 s each on 16 vCPUs (AMD EPYC).", "RPBE single point on a slab in our DFT code, with a search for lower electronic states, 2 runs (66 to 72 atoms): 34 to 101 s each on 16 vCPUs (AMD EPYC, Intel Xeon).", "searches for saddles and their ends with a learned potential, and not DFT (72 atoms): 27 s on one shared H100.", "rev-vdW-DF2 force constants of an adsorbate by finite differences in our DFT code (72 atoms): 489 s on 16 vCPUs (AMD EPYC)."]}